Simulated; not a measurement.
{"formula": "WS2", "space_group": "P6_3/mmc", "property": "point defect", "of": {"defect": "Si on W's site"}, "method": {"name": "HSE06 supercell at one k-point, with the atoms relaxed from where r²SCAN+rVV10 left them after a search in PBEsol, and corrected for its size, with r²SCAN+rVV10's changes of energy in a larger supercell of 114 atoms", "program": "VASP 6.6.1, with our DFT code for the band gap and the permittivities, and pydefect 0.10.1 for the correction", "known_error": "This sort of defect wasn't checked systematically, but donors' levels deeper than 0.1 eV were 0.3 eV from measured ones on average, and anion vacancies' 0.5 eV; those tests had no larger supercell and no relaxation in the hybrid. This method failed a later check on impurities of many sorts, though it would have passed without the cases in Ge. It missed 11 of 52 measured levels, and we allowed at most a fifth. With each missed one put at a band edge, it was off by 17% of the gap on average, and a guess of mid-gap by 24%. That leaves out 54 more, which it hadn't settled or hadn't been run for. Of the 33 in hosts other than Ge it missed 2, and was off by 9%, against that guess's 24%."}, "notes": ["Charges from +2 to −2 were calculated, in a supercell of 54 atoms whose images lie 9.5 Å apart. There, at one mean-value k-point, away from Γ, VASP relaxed 20 defect structures with PBEsol, and then, with r²SCAN+rVV10, the best at each charge that the defect held. A relaxation stops, often at its first step in the second functional, once it is predicted to gain under 4 meV more in the first or 8 meV in the second, and that gain is counted. One that runs out of steps may have up to 50 meV left. The size correction (after Kumagai and Oba) uses a static permittivity of 5.4 to 13.3 by axis.", "Each charge's spin was chosen at a k-point that splits degenerate levels, and in PBEsol unless another came close there, so a higher one may be the true one. An electron that might trap itself beside it wasn't sought. Only the nearest neighbours are listed, so longer bonds may be left out.", "The remaining notes are on the crystal's structure and ground state.", "The gap in r²SCAN+rVV10 is typically 20 to 30% too narrow, by our tests."], "caution": "Some of these results are doubtful; see the notes after them.", "structure": {"cell": {"a": 3.17, "c": 12.492}, "sites": [["W", "2c", "1/3", "2/3", 0.25], ["S", "4f", "1/3", "2/3", 0.6249]], "relaxed_in": "r²SCAN+rVV10", "starting_structure": "a measured one from the Crystallography Open Database"}, "values": {"host_band_gap_eV": 1.59, "stable_charges": [0, -1, -2], "transition_levels": [{"charges": "0/-1", "above_valence_band_eV": 0.26, "below_conduction_band_eV": 1.32}, {"charges": "-1/-2", "above_valence_band_eV": 0.93, "below_conduction_band_eV": 0.66}], "capture_of_a_carrier": {"charge_before": -2, "captures": "hole", "zero_phonon_line_eV": 0.93, "relaxation_energy_eV": 0.05, "mean_phonon_energy_meV": null, "huang_rhys_factor": null, "classical_barrier_to_nonradiative_capture_eV": null, "emission_peak_if_radiative_eV": 0.88, "emission_width_at_300_K_eV": 0.12}}, "ground_state": {"method": "r²SCAN+rVV10", "program": "our DFT code", "energy_above_hull_meV_per_atom": 0, "magnetic_order": "none"}, "notes_on_the_results": {"notes": ["VASP then relaxed the perfect cell and four of the defect's structures in HSE06, on the same lattice but without dispersion forces. The perfect cell's atoms moved by up to 0.02 Å, which gained 0.13 eV, and the defect's structures were given the same moves beforehand. The valence-band top is the perfect cell's highest level, moved by r²SCAN's step from its k-point to the true top. The gap of 1.59 eV is HSE06's by our DFT code on r²SCAN's structure, plus the 0.01 eV by which relaxing widened it at the cell's k-point. These values leave out spin–orbit coupling, which narrows the ground state's gap by 0.05 eV.", "With r²SCAN+rVV10, VASP also relaxed the states that are stable or nearly so in a larger supercell, of 114 atoms whose images lie 13.8 Å apart, and corrected them likewise. That changed their energies by +0.08 eV at +1, +0.17 eV at 0, +0.07 eV at −1 and −0.14 eV at −2. HSE06 wasn't run in that cell, and its energies at those charges are given the same changes. A still larger cell might move a level by up to as much again, either way.", "As the Fermi level rises through the gap, the defect's charge goes from 0 to −1, then −2. (0/−1) lies 0.26 eV above the valence-band top and 1.32 eV below the conduction-band bottom. (−1/−2) lies 0.93 eV above the valence-band top and 0.66 eV below the conduction-band bottom. No positive state was found to be stable in the gap (though the crossing (+1/0) lies only 0.23 eV inside the valence band).", "Counting from the valence-band top, the study from r²SCAN+rVV10's energies, in HSE06's gap of 1.58 eV on r²SCAN's structure, has (0/−1) at 0.29 eV; (−1/−2) at 0.88 eV.", "At a charge of 0, with two unpaired electrons and 89% of the atoms' spin on six W, it has 6 S at 2.33 Å, where W had 6 S at 2.40 Å. At a charge of −1, with one unpaired electron and 72% of the atoms' spin on three W, it has 6 S at 2.30 to 2.34 Å, where W had 6 S at 2.40 Å. At a charge of −2, it has 6 S at 2.30 Å, where W had 6 S at 2.40 Å.", "The defect's own relaxation in HSE06 gained 0.02 eV at +1, 0.00 eV at 0, 0.01 eV at −1 and 0.01 eV at −2.", "At a charge of −2 the defect can capture a hole from the valence-band top, which frees 0.93 eV. The atoms then move, by 1.1 amu^½ Å in mass-weighted distance, and give 0.05 eV to phonons, so the emission peaks at 0.88 eV. They relax too little within the cell for the phonons' energy to be told from noise, but by a classical estimate the band is 0.12 eV wide at half its height at 300 K. As it came, that energy is 24 meV, for a Huang–Rhys factor of 2.0, which is only for information. The two states' parabolas cross 4.0 eV up, which is the classical barrier to capture without light. Any error in HSE06's gap passes into these energies. With so little relaxation the barrier can't be told from noise either. In our one test, HSE06 put the emission of C in GaN 0.6 eV too low.", "In r²SCAN another spin lay about as low at a charge of 0. The hybrid wasn't run with that spin, so such a charge may be more stable than it seems here.", "The functionals r²SCAN+rVV10 and HSE06 agree that this defect can turn negative (an acceptor level), and that it is stable at a charge of 0, −1 and −2. A level counts here however deep it is, and needn't dope the crystal. Of the levels that can be compared, (0/−1) differs most: r²SCAN+rVV10 and HSE06 put it 18% and 16% of the way up their gaps, and differ by 2% of the gap. These results aren't independent: the hybrid starts from r²SCAN+rVV10's structures and spins and tries no other charge, and r²SCAN+rVV10 takes HSE06's band edges. The defect wasn't calculated in DD-RSH-CAM.", "Across a series of dopants on W's site in this crystal, r²SCAN+rVV10, HSE06 and DD-RSH-CAM agree on the trend of the levels that all three give as values. Among 7 dopants, 22 pairs of those levels have the same charges and lie at least 5% of the gap apart in some functional, and all three put 22 of these pairs in the same order. That leaves out any level that one of them doesn't settle, on which they may agree less. On whether a dopant can turn positive, negative, both or neither anywhere in the gap, they agree for 7 of the 7 whose stable charges all three give."]}, "run_times": {"this_property": ["Our DFT code, r²SCAN single point, 2 runs (6 atoms): 5 s (98 k-points) and 5 s (432 k-points) on 4 vCPUs (AMD EPYC).", "Our DFT code, r²SCAN single point with band energies, 4 runs (6 atoms): from 4 s (98 k-points, bands at 7 k-points) to 5 s (98 k-points, bands at 21 k-points) on 4 vCPUs (AMD EPYC), summing to 18 s.", "Our DFT code, HSE06 single point with band energies (6 atoms, 243 k-points, bands at 4 k-points): 33 s on 16 vCPUs (AMD EPYC).", "Our DFT code, r²SCAN DFPT Γ-point phonons, permittivity and Born charges with their ground state (6 atoms, 243 k-points, further k-points of its own for the field's response): 18 s on 16 vCPUs (AMD EPYC).", "pydefect, finite-size charge corrections, 27 runs: 2 s each on 4 vCPUs, summing to 54 s.", "Its runs, timed or not, include those on the perfect crystal, and the semilocal search for the defect's structures."]}}